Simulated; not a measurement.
{"formula": "Ni2GeSi", "space_group": "P2_1/m", "property": "vacancy", "of": {"defect": "Si vacancy", "ends_as": "Ge on Si's site, 4.6 Å from a vacancy of Ge", "charge": 0}, "method": {"name": "r²SCAN supercell, relaxed in a fixed cell", "program": "dft", "known_error": "In 25 pure metals the vacancy's energy was 0.3 eV from the measured one on average and up to 1.1 eV off; no alloy or metallic compound was checked, and of magnetic compounds only two oxides, whose O vacancies were 0.3 and 0.9 eV too high."}, "notes": ["It is in a supercell of 64 atoms that repeats every 10.3 Å.", "In the compound the chemical potential of Si is at most its element's, and wherever it is lower, the vacancy costs less by as much."], "values": {"formation_energy_with_its_atom_put_in_its_element_eV": 1.79, "the_same_with_no_atom_moved_eV": 2.29, "element_as": "Si (space group Fd-3m)", "change_of_net_moment_muB": 0.0}, "structure": {"cell": {"a": 5.214, "b": 3.381, "c": 5.72, "beta": 90.08}, "sites": [["Ni", "2e", 0.001, 0.25, 0.2977], ["Ni", "2e", 0.5109, 0.25, 0.1806], ["Ge", "2e", 0.6874, 0.25, 0.588], ["Si", "2e", 0.1834, 0.25, 0.9211]], "relaxed_in": "r²SCAN", "starting_structure": "an ordered model of a disordered alloy, made by putting other elements into a structure from the Materials Project or the Crystallography Open Database and relaxing it with the learned potential PET-OMat"}, "ground_state": {"method": "r²SCAN", "program": "dft", "energy_above_hull_meV_per_atom": 33, "magnetic_order": "none"}, "notes_on_the_results": {"notes": ["Relaxing moves the nearest atoms: 6 Ni by 0.06 Å outwards on average; 2 Si by 0.05 Å outwards. One Ge atom moves into the empty site and leaves its own, so the defect is an antisite, 4.6 Å from a vacancy of Ge. The distances that shorten by 0.4 Å or more, to under 3.6 Å, are 1 Ge–Ni from 4.89 to 2.31 Å, 2 Ge–Ni from 5.58 to 2.38 Å, 2 Ge–Ni from 6.30 to 2.46 Å, 2 Ge–Si from 3.43 to 2.75 Å, 1 Ge–Ge from 5.72 to 3.22 Å, 1 Ge–Ge from 7.74 to 3.26 Å and 6 more, which may include new bonds.", "A learned potential (PET-OMat) gave DFT its first guess, and found no other low minimum by pushing the atoms around this vacancy. The potential also relaxed nearby atoms of other elements into the empty site. Only its lowest result was a further starting structure for DFT, with one Ge moved in from 4.6 Å away, though the nearest Ge lies at 3.2 Å. That led to the lowest form. A form with the site still empty could persist behind a barrier, which wasn't calculated. Such a search can miss a still lower form. Also relaxed: the same site from its first guess, 0.23 eV higher (its largest move is Ge's 0.11 Å)."]}, "run_times": {"this_property": ["The learned potential PET-OMat, relaxations of a supercell with a vacancy (63 atoms, 1 defect position): 31 s on 16 vCPUs (AMD EPYC).", "r²SCAN relaxation in a fixed cell, 3 runs (3×3×3 k-mesh, 5 steps): from 87 s (63 atoms) to 6.1 min (64 atoms) on 16 vCPUs, summing to 10 min.", "r²SCAN single point, 6 runs: from 19 s (8 atoms, 1,440 k-points) to 10 min (63 atoms, 180 k-points) on 16 vCPUs, summing to 22 min.", "r²SCAN single point, 3 runs: from 11 s (8 atoms, 216 k-points) to 11 min (63 atoms, 3×3×3 k-mesh, spin-polarised) on 4 vCPUs, summing to 17 min.", "Together these used 9.7 vCPU-hours.", "Its runs, timed or not, include those on the perfect crystal, but not any shared ones behind its element's energy.", "Besides those, the learned potential PET-OMat, relaxations with an atom of another element moved into the empty site: 23 min on 16 vCPUs (AMD EPYC), for 64 vacancies at once."]}}